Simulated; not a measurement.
{"formula": "BaClF", "space_group": "P4/nmm", "property": "sound speeds, the Debye temperature, and rough estimates of the thermal conductivity", "method": {"name": "Christoffel's equation for sound, starting from the crystal as relaxed in optB88-vdW", "program": "VASP 6.6.1", "run_in": "optB88-vdW", "by_quantity": ["Debye temperature, longitudinal speed of sound, transverse speed of sound: optB88-vdW, from the elastic constants"], "in_general": "The elastic constants, from strained cells in the ground state's own method, give the speeds and the Debye temperature. Cahill's model gives the conductivity of a glass, and Slack's formula a rough one for the crystal, with no scattering calculated and the anharmonicity guessed from Poisson's ratio. In our test on 51 measured crystals, with r²SCAN's elastic constants, Slack's was typically off by a factor of 2.6, either way. The ground state's own program gives the stresses. Our own scripts fit the elastic constants to them, and apply the published formulas."}, "structure": {"origin_choice": 2, "cell": {"a": 4.383, "c": 7.25}, "sites": [["Ba", "2c", 0.25, 0.25, 0.2056], ["Cl", "2c", 0.25, 0.25, 0.6479], ["F", "2a", 0.75, 0.25, 0]], "relaxed_in": "optB88-vdW", "starting_structure": "a measured one from the Crystallography Open Database"}, "values": {"longitudinal_sound_speed_of_a_polycrystal_in_km/s": 4.07, "shear_sound_speed_of_a_polycrystal_in_km/s": 2.14, "Debye_mean_of_the_sound_speeds_in_km/s": 2.39, "highest_sound_speed_in_any_direction_in_km/s": 4.14, "lowest_sound_speed_in_any_direction_in_km/s": 1.94, "acoustic_impedance_of_a_polycrystal_in_MRayl": 18.6, "Debye_temperature_from_the_elastic_constants_in_K": 249, "least_lattice_thermal_conductivity_at_300_K_by_Cahill's_model_in_W/(m_K)": 0.54, "lattice_thermal_conductivity_at_300_K_by_Slack's_formula_in_W/(m_K)": 2.6}, "notes_on_the_results": {"notes": ["Sound, from the elastic constants by VASP's optB88-vdW: in a polycrystal 4.07 km/s lengthwise and 2.14 in shear, from a bulk modulus of 47.8 GPa, a shear modulus of 20.9 GPa and a density of 4.57 g/cm³. Its acoustic impedance is 18.6 MRayl.", "The three waves' speeds in km/s are 4.11, 2.37 and 2.13 along a; 3.85, 2.13 and 2.13 along c. Over all directions they range from 1.94 to 4.14.", "Debye temperature: 249 K, from a mean speed of 2.39 km/s, which is over the single crystal's directions and weights the slowest waves most.", "Cahill's model gives 0.54 W/(m K) at 300 K for the conductivity that its lattice would have as a glass, which is roughly the least that it could have.", "Slack's formula gives 2.6 W/(m K) at 300 K, for 6 atoms in the primitive cell and a Grüneisen parameter of 1.83, which is only guessed from Poisson's ratio, 0.31. No scattering of phonons was calculated."]}, "run_times": {"this_calculation": ["The learned potential PET-OMat, finite-difference Hessian to precondition DFT's relaxation, 4 runs (6 atoms): 7 to 11 s each on 4 vCPUs, summing to 32 s.", "VASP, optB88-vdW relaxation in a fixed cell for the elastic constants, 4 runs (6 atoms, 128 k-points): from 52 s (2 steps) to 2.3 min (3 steps) on 16 vCPUs, summing to 6.2 min.", "Together these used 1.7 vCPU-hours."]}}